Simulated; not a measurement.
{"capacitor": "A film of tetragonal (P4mm) PbTiO₃ (001), 9 cation planes thick, ending in TiO₂, at the polar bulk's lattice, between Pt(001) electrodes", "model": "It's a periodic stack at 0 K, which starts as one domain with abrupt, coherent interfaces, though the search may move their outermost anions. One slab of the electrode joins the film's top to the next image's bottom, which shorts the capacitor. The cell's area is 15.0 Å², each plane has 1 of the film's cations, and the electrodes are strained onto it. All but three planes at each face of the film move sideways as one, so in its middle the octahedra can't tilt, nor the film polarise in its plane. Each electrode is centred on the fourfold axis of a simple perovskite's cell, and the stack is held to whatever symmetry it has.", "method": "Plane-wave PAW DFT in VASP 6.6.1 at 520 eV, with 6 irreducible k-points, Gaussian smearing of 0.15 eV and no spin. For each face the learned potential PET-MAD proposed structures, from the registries that keep a simple perovskite's fourfold axis, at one orientation of the electrode. The whole stack's atoms and its third cell vector were then relaxed in r²SCAN+rVV10, with PET-MAD proposing the steps. Every other method is a single point on that structure. A barrier is the distance from the Fermi level to the film's band edge, extrapolated to its outermost cations along the straight line of the electrostatic potential at its middle's atoms, whose slope is the field. In a polar (001) fluorite that line is fitted with a tail from each face, which falls to 31% a plane, so its field is the one that the middle would have without the faces' distortions. r²SCAN+rVV10's edges are those of a crystal that repeats the film's middle, on a Γ-centred mesh and without spin–orbit coupling. Each other method's edges are those, moved by its difference from r²SCAN+rVV10 in the bulk. r²SCAN+rVV10, PBEsol, LDA and RPBE, whose gaps are too small, are each self-consistent in the whole stack, as is TASK, whose gap is wider. The values with HSE06's edges keep r²SCAN+rVV10's potential and Fermi level in the stack. HSE06's shift of the bulk's edges is calculated with the PAW file Pb_d, and everything else with Pb_d_GW. The polarisation is the Berry phase of the crystal that repeats the middle, and the displacement field adds the electrons' response to the film's field, by PBEsol's optical permittivity. A layer's offset is null where it lacks a fifth or more of the bulk's anions. A contact is a pair within 1.2 times the sum of its covalent radii, and isn't a bond where anions lie between two metals.", "known_errors": "These ideal interfaces miss our marks against measured ones, which are rough, oxidised and full of defects. Our 52 barriers with HSE06's edges are a mean of 0.6 eV (28%) off, counting three that we couldn't calculate as wholly wrong, and their changes between electrodes 0.47 eV (94%), with 71% of signs right. In GaN the Fermi level always came out too near the valence band, by up to 1.2 eV. In our own tests, HSE06 in the whole stack differed from its edges alone by a mean of 0.15 eV, and by up to 0.7 (25%). An electrode twice as thick moved two stacks' barriers by up to 0.07 eV (3%), and Quantum ESPRESSO matched VASP's PBEsol barriers to a mean of 0.01 eV (under 1%). The barriers' changes on switching also miss our mark. Eight are a mean of 0.7 eV (130%) from measured ones, which is worse than guessing no change. SrRuO₃'s screening length on BaTiO₃ is 2.1 and 3.4 times two measured ones. An electrode twice as thick moved two stacks' changes by 0.05 eV (14 and 10%). Faces of nearly the same energy can have very different barriers, and the search can miss a lower one. Between HfO₂, Hf₀.₅Zr₀.₅O₂ and ZrO₂ on one electrode, beyond the usual shift between those films, 30% of the barriers differed by over 0.25 eV (14% of their mean), and the worst by 2.5 eV, which can reverse the change on switching. So such a difference may come from the face that was found, and not from the film or electrode.", "numerical_checks": "The relaxation took 9 DFT points, and left a largest force of 0.008 eV/Å. A single point with spin ended with no moment over 0.05 µB. A finer k-mesh moves PBEsol's barriers by up to 0.020 eV (1.2% of its gap), and the voltage across the film from -0.608 to -0.614 V (by 1%).", "doubts": ["Some of these results are doubtful; see the notes after them."], "the_film's_bulk": {"lattice": "stress-free", "atoms_in_its_cell": 5, "that_cell's_r²SCAN+rVV10_edges_A": [3.879, 3.879, 4.179], "angles_deg": [90.0, 90.0, 90.0], "gaps_eV": {"r²SCAN+rVV10": 2.04, "PBEsol": 1.7, "LDA": 1.64, "RPBE": 1.78, "TASK": 2.55, "HSE06": 2.94}, "the_polar_phase's_r²SCAN+rVV10_polarisation_across_the_film_uC_per_cm2": 91.8, "its_PBEsol_optical_permittivity": 6.77}, "the_electrodes": {"crystal": "fcc Pt", "face": "Pt(001)", "r²SCAN+rVV10_bulk_a_b_c_A": [3.935, 3.935, 3.935], "principal_strains_to_fit_the_film_percent": [-1.4, -1.4], "atomic_planes": 5, "atoms_in_its_first_plane": {"Pt": 2}}, "on_switching": {"about": "The downward state is the upward one inverted. Each electrode keeps one registry in both polarities, but its bonding can change. The effective screening length is ε₀ times the barrier's change over the displacement field's, and is negative where that bonding outweighs the imperfect screening.", "either_electrode": {"electron_barrier_with_the_polarisation_pointing_away_less_towards_it_eV": {"r²SCAN+rVV10": 0.62, "PBEsol": 0.61, "LDA": 0.61, "RPBE": 0.61, "TASK": 0.7, "the_methods_agree_in_sign": "yes", "PBEsol_on_a_finer_k-mesh": 0.61}, "r²SCAN+rVV10_effective_screening_length_A": 0.039}}, "polarised_upwards": {"outcome": "It stays polar, with 80% of the bulk's polarisation across its middle.", "between_the_outermost_cation_planes_A": 16.31, "barriers_at_the_bottom_and_top_eV": {"HSE06's edges on r²SCAN+rVV10's line-up": {"for_electrons": [1.26, 0.64], "for_holes": [1.63, 2.25]}, "r²SCAN+rVV10": {"for_electrons": [0.74, 0.12], "for_holes": [1.26, 1.88]}, "PBEsol": {"for_electrons": [0.58, -0.03], "for_holes": [1.07, 1.68]}, "LDA": {"for_electrons": [0.54, -0.07], "for_holes": [1.06, 1.67]}, "RPBE": {"for_electrons": [0.61, 0.0], "for_holes": [1.12, 1.74]}, "TASK": {"for_electrons": [0.94, 0.24], "for_holes": [1.56, 2.27]}, "PBEsol_on_a_finer_k-mesh": {"for_electrons": [0.6, -0.01], "for_holes": [1.05, 1.67]}}, "upward_field_in_the_film_MV_per_cm": {"r²SCAN+rVV10": -3.8, "PBEsol": -3.7, "LDA": -3.7, "RPBE": -3.8, "TASK": -4.3}, "r²SCAN+rVV10_in_the_middle": {"upward_polarisation_of_its_structure_at_no_field_uC_per_cm2": 73.8, "upward_displacement_field_uC_per_cm2": 71.6, "strain_across_the_film_percent": -2.0}, "r²SCAN+rVV10_cation_planes_from_the_bottom": {"height_A": [0.0, 2.13, 4.08, 6.23, 8.18, 10.32, 12.27, 14.39, 16.31], "cations'_offset_above_their_layer's_anions_A": [0.22, 0.33, 0.27, 0.34, 0.27, 0.34, 0.27, 0.31, 0.33], "that_offset_in_the_bulk_A": [0.34, 0.47, 0.34, 0.47, 0.34, 0.47, 0.34, 0.47, 0.34], "states_at_the_Fermi_level_per_eV_and_cation": [0.069, 0.0062, 0.004, 0.00019, 0.0012, 0.00071, 0.023, 0.042, 0.2], "cations'_mean_Bader_charge_e": [2.23, 1.44, 2.3, 1.43, 2.3, 1.43, 2.3, 1.44, 2.13]}, "r²SCAN+rVV10_interfaces": {"bottom": {"outermost_cations_to_the_electrode's_first_plane_A": 2.3, "that_plane's_buckling_A": 0.0, "outermost_non-metals'_heights_beyond_those_cations_A": {"O": [0.22, 0.22]}, "contacts_from_the_film_to_the_electrode": [{"pair": "O–Pt", "per_nm2": 13.3, "shortest_and_mean_A": [2.08, 2.08]}, {"pair": "Ti–Pt", "per_nm2": 26.6, "shortest_and_mean_A": [3.01, 3.01]}], "Bader_charge_of_the_electrode's_nearer_half_e_per_nm2": 1.25, "outermost_non-metals'_mean_Bader_charges_e": {"O": -1.1}, "search": "Of 4 structures relaxed on PET-MAD, no other was distinct and low enough to try in DFT."}, "top": {"outermost_cations_to_the_electrode's_first_plane_A": 2.03, "that_plane's_buckling_A": 0.0, "outermost_non-metals'_heights_beyond_those_cations_A": {"O": [-0.33, -0.33]}, "contacts_from_the_film_to_the_electrode": [{"pair": "O–Pt", "per_nm2": 13.3, "shortest_and_mean_A": [2.37, 2.37]}, {"pair": "Ti–Pt", "per_nm2": 26.6, "shortest_and_mean_A": [2.81, 2.81]}], "Bader_charge_of_the_electrode's_nearer_half_e_per_nm2": -1.69, "outermost_non-metals'_mean_Bader_charges_e": {"O": -1.18}, "search": "Of 4 structures relaxed on PET-MAD, no other was distinct and low enough to try in DFT."}}, "r²SCAN+rVV10_structure": {"formula": "Ti5O14Pb4Pt10", "cell_A": [[3.879, 0.0, 0.0], [0.0, 3.879, 0.0], [0.0, 0.0, 28.775]], "atoms_x_y_z_A": "Pt 0.00 0.00 -4.36; Pt 1.94 1.94 -4.34; Pt 1.94 0.00 -2.30; Pt 0.00 1.94 -2.30; O 1.94 0.00 -0.22; O 0.00 1.94 -0.22; Ti 1.94 1.94 0.00; O 1.94 1.94 1.80; Pb 0.00 0.00 2.13; O 1.94 0.00 3.81; O 0.00 1.94 3.81; Ti 1.94 1.94 4.08; O 1.94 1.94 5.89; Pb 0.00 0.00 6.23; O 1.94 0.00 7.91; O 0.00 1.94 7.91; Ti 1.94 1.94 8.18; O 1.94 1.94 9.98; Pb 0.00 0.00 10.32; O 1.94 0.00 12.00; O 0.00 1.94 12.00; Ti 1.94 1.94 12.27; O 1.94 1.94 14.08; Pb 0.00 0.00 14.39; O 1.94 0.00 15.98; O 0.00 1.94 15.98; Ti 1.94 1.94 16.31; Pt 1.94 0.00 18.35; Pt 0.00 1.94 18.35; Pt 1.94 1.94 20.38; Pt 0.00 0.00 20.42; Pt 1.94 0.00 22.41; Pt 0.00 1.94 22.41"}}, "notes_on_the_results": {"doubts": ["The film is too thin for its middle to be clear of its faces' distortions. ", "In this stack, in r²SCAN+rVV10 a band edge at a face is within 0.3 eV of the Fermi level or past it, so carriers may spill into the film and screen it more than they would with the true gap."]}, "run_times": ["r²SCAN+rVV10 relaxation of the film's bulk crystal in VASP (5 atoms): 538 s on 32 vCPUs (AMD EPYC).", "r²SCAN+rVV10, PBEsol, LDA, RPBE, TASK band edges of the film's bulk crystal in VASP (5 atoms): 48 s on 32 vCPUs (AMD EPYC).", "r²SCAN+rVV10, HSE06 band edges of the film's bulk crystal in VASP (5 atoms): 689 s on 32 vCPUs (AMD EPYC).", "r²SCAN+rVV10 Berry phases and PBEsol optical permittivity of the film's bulk crystal in VASP (5 atoms): 880 s on 32 vCPUs (AMD EPYC).", "r²SCAN+rVV10 relaxation of an electrode's bulk crystal in VASP (4 atoms): 309 s on 16 vCPUs (AMD EPYC).", "search for an interface's structure with the learned potential PET-MAD, 2 runs (28 atoms): 38 to 39 s each on 8 vCPUs (Intel Xeon).", "first relaxation of a capacitor with the learned potential PET-MAD (33 atoms): 15 s on 8 vCPUs (AMD EPYC).", "r²SCAN+rVV10 relaxation of a capacitor in VASP, with steps from PET-MAD (33 atoms): 699 s on 32 vCPUs (AMD EPYC).", "r²SCAN+rVV10 single point of a capacitor in VASP, with Bader charges by critic2 (33 atoms): 118 s on 32 vCPUs (AMD EPYC).", "PBEsol, LDA, RPBE single points of a capacitor in VASP (33 atoms): 149 s on 32 vCPUs (AMD EPYC).", "PBEsol single point of a capacitor in VASP (33 atoms): 131 s on 32 vCPUs (AMD EPYC).", "r²SCAN+rVV10 single point of a capacitor with spin in VASP (33 atoms): 739 s on 32 vCPUs (Intel Xeon).", "TASK single point of a capacitor in VASP (33 atoms): 168 s on 32 vCPUs (AMD EPYC).", "r²SCAN+rVV10 band edges and Berry phase of a crystal that repeats the film's middle in VASP (5 atoms): 142 s on 32 vCPUs (AMD EPYC)."]}